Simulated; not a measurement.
{"formula": "Tm2Ni2Al", "space_group": "Immm", "property": "orbital make-up of the electronic states", "method": {"name": "r²SCAN, with Löwdin's projections of the states", "program": "our DFT code", "known_error": "In our tests on 61 crystals, our DFT code and VASP agreed within 0.05 eV on a centre and 1 point on a share nine times in ten, but another choice of orbitals often changes a share by 10 to 60% of itself, and typically moves a centre by 0.1 eV, or by 0.3 for an early metal's d and 0.7 for a metal's p."}, "notes": ["Our DFT code projects the states on free atoms' orbitals, made orthogonal by Löwdin's method, and our own script averages over energy, so counts and shares are approximate.", "A shell's centre is the mean energy of the middle 80% of its filled states, over all its element's atoms, and its marks are the means around their 10% and 90% points. Its count includes its share of the bonds, so a formally empty shell has one too.", "Energies are from the Fermi level, and states are counted down to −12 eV, or −17 for Tm 5d and Al 3p. A shell may have gaps between its marks, so its centre is a mean and needn't be a level. Weight in a distant band can pull a mark far out, and the centre too.", "Densities of states are of both spins, and are converged to about 5%, except beside narrow peaks and in dips. Those at the Fermi level are averaged over about 0.1 eV, so beside a steep edge they take in its tail.", "The rest of the states lies in shells that aren't named, such as most elements' outer s, or in no orbital, as between the atoms. Most metals' empty p shells aren't projected on, so their neighbours' counts and shares take in part of that weight.", "The d shell of Tm is wide enough to take in part of the neighbours' states, so its weight in the filled states and at the Fermi level can be too high.", "The remaining notes are on the crystal's structure and ground state.", "Tm is calculated as trivalent, with its 4f electrons held in the core, so their moment and levels are left out. Its PAW file is pslibrary's, regenerated with an added f projector that was set by agreement with VASP."], "structure": {"cell": {"a": 4.124, "b": 5.306, "c": 8.128}, "sites": [["Tm", "4i", 0, 0, 0.2976], ["Ni", "4g", 0, 0.267, 0], ["Al", "2b", 0, 0.5, 0.5]], "relaxed_in": "r²SCAN", "starting_structure": "a calculated one from the Materials Project"}, "values": {"filled_shells": {"Tm 5d": {"electrons_per_atom": 2.2, "centre_eV": -2.37, "lower_mark_eV": -5.0, "upper_mark_eV": -0.4}, "Ni 3d": {"electrons_per_atom": 8.9, "centre_eV": -2.1, "lower_mark_eV": -3.0, "upper_mark_eV": -1.1}, "Al 3p": {"electrons_per_atom": 2.5, "centre_eV": -2.68, "lower_mark_eV": -5.0, "upper_mark_eV": -0.4}}, "states_at_the_fermi_level_per_eV_per_atom": 0.54, "mean_states_per_eV_per_atom_in_ranges_from_the_fermi_level": {"−1.5 to 0 eV": 0.78, "−0.3 to 0 eV": 0.66, "0 to 0.3 eV": 0.61, "0 to 1.5 eV": 0.75}, "shares_at_the_fermi_level_percent": {"Tm 5d": 36, "Ni 3d": 32, "Al 3p": 22, "the rest": 10}, "states_at_the_fermi_level_per_eV_per_atom_of_its_element": {"Tm 5d": 0.48, "Ni 3d": 0.43, "Al 3p": 0.59}}, "ground_state": {"method": "r²SCAN", "program": "our DFT code", "energy_above_hull_meV_per_atom": 0, "magnetic_order_without_4f_moments": "none"}, "notes_on_the_results": {"notes": ["Within 1.5 eV of the Fermi level the density of states, per eV and atom and averaged over about 0.1 eV, is highest (1.57) at −1.40 eV. Within 1.5 eV of the Fermi level it is lowest (0.53) at −0.70 eV."]}, "run_times": {"this_property": ["Our DFT code, r²SCAN single point with density of states (5 atoms, 11×11×11 k-mesh, 20×20×20 k-mesh for the density of states): 24 s on 16 vCPUs (AMD EPYC)."]}}